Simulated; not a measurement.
{"formula": "Ga4SbAs3", "space_group": "P-43m", "property": "vacancy", "of": {"defect": "Sb vacancy", "charge": 0}, "method": {"name": "r²SCAN+rVV10 supercell, relaxed in a fixed cell", "program": "dft", "known_error": "In 25 pure metals the vacancy's energy was 0.3 eV from the measured one on average and up to 1.1 eV off, and five vacancies other than O's in compounds with a gap were 0.2 to 1.1 eV too low; no alloy or metallic compound was checked, and of magnetic compounds only two oxides, whose O vacancies were 0.3 and 0.9 eV too high."}, "notes": ["It is in a supercell of 64 atoms that repeats every 11.5 Å.", "In the compound the chemical potential of Sb is at most its element's, and wherever it is lower, the vacancy costs less by as much.", "Only the neutral defect was calculated, though in a crystal with a gap a charged one may cost less.", "The values leave out spin–orbit coupling.", "The remaining notes are on the crystal's structure and ground state.", "With spin–orbit coupling a gap in r²SCAN+rVV10 is usually too narrow, so it needn't be nearer the real one than the gap without."], "caution": "Some of these results are doubtful; see the notes after them.", "values": {"formation_energy_with_its_atom_put_in_its_element_eV": 3.22, "the_same_with_no_atom_moved_eV": 3.57, "element_as": "rhombohedral Sb (space group R-3m)", "change_of_net_moment_muB": null}, "structure": {"cell": {"a": 5.764}, "sites": [["Ga", "4e", 0.2584, 0.2584, 0.2584], ["Sb", "1a", 0, 0, 0], ["As", "3c", 0, 0.5, 0.5]], "relaxed_in": "r²SCAN+rVV10", "starting_structure": "an ordered model of a disordered alloy, made by putting other elements into a structure from the Materials Project or the Crystallography Open Database and relaxing it with the learned potential PET-OMat"}, "ground_state": {"method": "r²SCAN+rVV10", "program": "dft", "energy_above_hull_meV_per_atom": 29, "magnetic_order": "none"}, "notes_on_the_results": {"notes": ["In the unrelaxed cell, electrons or holes crowd the bands, for which our own rough estimate has taken 0.25 eV off. Without such corrections, relaxing gains 0.59 eV.", "Relaxing moves the nearest atoms: 4 Ga by 0.37 Å inwards on average.", "It has no moment in this cell, where both spins share an odd number of electrons equally, though a lone vacancy would have at least one unpaired. The crystal's gap in r²SCAN+rVV10 is 0.46 eV, and the vacancy leaves 1.0 electrons in levels about 0.1 eV under the conduction band. In so small a cell, the vacancy's energy can lie 0.5 eV from a lone one's.", "The final run's finer k-points raised the vacancy's energy by 0.15 eV, which is included. A learned potential (PET-OMat) gave DFT its first guess, and found no other low minimum by pushing the atoms around this vacancy. From the undistorted crystal, DFT reached the same energy.", "The remaining notes are on the crystal's structure and ground state.", "In r²SCAN+rVV10, a gap as narrow as this crystal's is often half the real one, or less."]}, "run_times": {"this_property": ["The learned potential PET-OMat, relaxations of a supercell with a vacancy (63 atoms, 1 defect position): 28 s on 16 vCPUs (AMD EPYC).", "r²SCAN+rVV10 relaxation in a fixed cell, 3 runs (2×2×2 k-mesh): from 30 s (64 atoms, 4 steps) to 34 s (63 atoms, 5 steps) on 16 vCPUs (AMD EPYC), summing to 95 s.", "r²SCAN+rVV10 single point, 6 runs (63 atoms): from 19 s (2×2×2 k-mesh) to 79 s (2×2×2 k-mesh, spin-polarised) on 16 vCPUs (AMD EPYC), summing to 4.9 min.", "r²SCAN+rVV10 single point (8 atoms, 4×4×4 k-mesh): 8 s on 4 vCPUs (AMD EPYC).", "Together these used 1.9 vCPU-hours.", "Its runs, timed or not, include those on the perfect crystal, but not any shared ones behind its element's energy."]}}